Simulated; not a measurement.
{"formula": "Mg3Rh4Al", "space_group": "P4/mmm", "property": "barrier to an atom's migration", "of": {"atom": "Mg", "mechanism": "vacancy", "path": "the easiest"}, "method": {"name": "a search for hops in the learned potential PET-MAD, which gave no path to be calculated in r²SCAN", "program": "UPET 0.3.1 and ASE 3.30", "known_error": "For vacancies in eight pure metals in our tests, plain r²SCAN missed measured barriers by 0.12 eV on average."}, "notes": ["Within one search, any second potential only recalculates the energies, with no atom moved, and its figures aren't given here."], "caution": "Some of these results are doubtful; see the notes after them.", "values": {"barrier_eV": null}, "structure": {"cell": {"a": 3.043, "c": 12.368}, "sites": [["Mg", "1a", 0, 0, 0], ["Mg", "2g", 0, 0, 0.253], ["Rh", "2h", 0.5, 0.5, 0.1272], ["Rh", "2h", 0.5, 0.5, 0.3849], ["Al", "1b", 0, 0, 0.5]], "relaxed_in": "r²SCAN", "starting_structure": "a calculated one from the Alexandria database"}, "ground_state": {"method": "r²SCAN", "program": "dft", "energy_above_hull_meV_per_atom": 8, "magnetic_order": "none"}, "notes_on_the_results": {"notes": ["No barrier is given, since in the learned potential PET-MAD an atom of Rh leaves its own site and fills the vacancy, which is then no longer one of Mg.", "The search ran in the learned potential PET-MAD, in a supercell of 72 atoms that repeats every 9.1 Å, with the crystal's lattice held. The vacancy and its saddles were then relaxed again in a cell of 288 atoms (17.9 Å), whose energies are given.", "The vacancy can rest in several forms. The lowest turned up only along one of the paths, and is at Mg1 (1 atom of Rh has moved 2.6 Å). Another, which is 0.98 eV higher, is at Mg2. Another, which is 0.97 eV higher, is at Mg1.", "Energies are counted from the vacancy's lowest form. The vacancy's lowest hops are one from Mg1 to Mg1, of 3.04 Å along a, with its saddle at 2.64 eV; one from Mg2 to Mg2, of 3.04 Å along a, at 2.70 eV; one from Mg1 to Mg2, of 3.13 Å along c, at 2.97 eV; one from Mg1 to Mg2, of 5.32 Å, at 6.78 eV; one from Mg2 to Mg2, of 6.11 Å along c, at 8.55 eV in the smaller cell. A saddle that is given only for the smaller cell couldn't be followed into the larger. Of 8 candidate hops, 5 were followed to a saddle. The search dropped 3 of the 8 beforehand, for lying over about 5 eV halfway or for sliding to another resting place.", "As the potential relaxes them, without DFT, the hops that it followed to a saddle cross the crystal in the ab plane at 2.64 eV, which fails a check and may be far off. That figure doesn't count as a value. Every barrier, place, length and energy here, but the perfect crystal's, comes from structures that the learned potential relaxed and DFT didn't.", "The remaining notes are on the crystal's structure and ground state.", "The crystal lies 8 meV per atom above another structure of this formula, one built by analogy with a form of Sc₃Rh₄Al, in space group R-3m."]}, "run_times": {"this_property": ["The learned potential PET-MAD, relaxations and nudged elastic bands for a vacancy's hops, then single points of the smaller cell in PET-OMat (71 atoms, at least 5 paths, minima and saddles relaxed again with 287 atoms): 2.4 h on 16 vCPUs (AMD EPYC)."]}}